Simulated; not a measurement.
{"formula": "Ba4Sn3O10", "space_group": "I4/mmm", "property": "point defect", "of": {"defect": "interstitial Ba"}, "method": {"name": "r²SCAN supercell at one k-point, searched from several starting structures in PBEsol, relaxed in VASP, given its energies by single points in our DFT code, corrected for its size, and set against HSE06's band edges", "program": "VASP 6.6.1 for the supercells' structures, with our DFT code for their energies, our DFT code for the band edges and the permittivity, and pydefect 0.10.1 for the correction", "known_error": "This sort of defect wasn't checked systematically, but donors' levels deeper than 0.1 eV were 0.4 eV from measured ones on average, and anion vacancies' 0.6 eV; formation energies were 0.5 eV off for Schottky and Frenkel pairs, nearly all in halides, and a like calculation of neutral oxygen vacancies was 0.8 eV off. All those tests but the oxygen vacancies' had VASP's energies for the supercells, and not our DFT code's. The cells weren't relaxed again in our DFT code, which would usually change the energies only slightly."}, "notes": ["Charges from +2 to 0 were calculated, in a supercell of 85 atoms whose images lie 9.3 Å apart. There, at one mean-value k-point, away from Γ, VASP relaxed six defect structures with PBEsol, and then, with r²SCAN, the best at each charge that the defect held. A relaxation stops, often at its first step in the second functional, once it is predicted to gain under 4 meV more in the first or 8 meV in the second, and that gain is counted. One that runs out of steps may have up to 50 meV left. The size correction (after Kumagai and Oba) uses a static permittivity of 14.9 to 18.6 by axis.", "Only its likeliest places were calculated, so a lower one may have been missed. Only the nearest neighbours are listed, so longer bonds may be left out. HSE06 often makes so wide a gap too narrow, by a few tenths of an eV or, in the widest, by over 2 eV, so levels may lie further from one edge or both than is given, and one just inside the true gap may be missed. The edges' error also passes into the formation energies of charged states, and of those with a shallow or localised carrier.", "The remaining notes are on the crystal's structure and ground state.", "The gap of an oxide of Zn, Cd, In or tetravalent Sn in r²SCAN is often half the real one."], "caution": "Some of these results are doubtful; see the notes after them.", "values": {"host_band_gap_eV": 3.13, "stable_charges": [2, 1, 0], "further_charges_may_be_stable": true, "transition_levels": [{"charges": "+2/+1", "above_valence_band_eV": 3.06, "below_conduction_band_eV": 0.06, "kind": "shallow donor"}, {"charges": "+1/0", "above_valence_band_eV": 3.11, "below_conduction_band_eV": 0.01, "kind": "shallow donor"}], "formation_energy_with_fermi_level_at_valence_band_top_eV": {"+2": -0.52, "+1": 2.54, "0": 5.66}, "formation_energy_with_fermi_level_in_mid_gap_eV": 2.61, "growth_for_these_energies": {"favours_the_defect": "most", "chemical_potentials_from_elements_at_0_K_eV": {"Ba": -2.83}, "in_equilibrium_with": ["elemental Sn", "solid Ba₃Sn₂O₇ from the Materials Project"]}, "opposite_growth": {"chemical_potentials_from_elements_at_0_K_eV": {"Ba": -4.89}, "in_equilibrium_with": ["O₂ gas at 1000 K and 1 bar", "solid BaSnO₃ from the Materials Project"], "adds_to_formation_energy_eV": 2.07}}, "structure": {"cell": {"a": 4.143, "c": 29.83}, "sites": [["Ba", "4e", 0, 0, 0.2969], ["Ba", "4e", 0, 0, 0.4313], ["Sn", "2a", 0, 0, 0], ["Sn", "4e", 0, 0, 0.1387], ["O", "4c", 0, 0.5, 0], ["O", "4e", 0, 0, 0.0692], ["O", "4e", 0, 0, 0.2078], ["O", "8g", 0, 0.5, 0.1379]], "relaxed_in": "r²SCAN", "starting_structure": "a calculated one from the Alexandria database"}, "ground_state": {"method": "r²SCAN", "program": "our DFT code", "energy_above_hull_meV_per_atom": 0, "magnetic_order": "none"}, "notes_on_the_results": {"notes": ["Aligned by the mean electrostatic potential, HSE06's valence-band top lies 0.82 eV below r²SCAN's, and its conduction-band bottom 0.14 eV above r²SCAN's, whose gap is 2.17 eV with the supercell's settings. These values leave out spin–orbit coupling, which hardly changes the ground state's gap. Unless it is said below, a deep level stays put while those edges move, so its depth changes by that edge's shift.", "The formation energies and levels are from single points in our DFT code with r²SCAN, at the same k-point, on the structures that VASP relaxed: the perfect cell's and the defect's at a charge of +2. The elements' energies are our DFT code's too, as the chemical potentials are. The structures, the spins, the orbitals that decide which states count and the band masses are VASP's. So are r²SCAN's own gap and band edges above.", "The level (+2/+1) is shallow: no deeper state of its electron was found by a search that began in PBEsol, and a hydrogen-like model with a calculated band mass of 0.34 free-electron masses binds it by roughly 0.062 eV. The level (+1/0) is shallow: no deeper state of its electron was found by a search that began in PBEsol, and a hydrogen-like model with a calculated band mass of 0.34 free-electron masses binds it by roughly 0.015 eV.", "At a charge of +2, it has 6 O at 2.54 to 2.94 Å and 4 Ba at 3.00 Å.", "From its element at 0 K, whatever else that would form, it costs 2.83 eV less.", "No run was made at a negative charge, since the search stops where PBEsol shows no level of the defect's own for more electrons, so such a state isn't ruled out.", "O₂ is taken as no richer than at 1000 K and 1 bar, and all else is at 0 K. With the Fermi level less than 0.26 eV above the valence-band top its energy is below zero, so it would form until it had pushed the Fermi level back."]}, "run_times": {"this_property": ["Our DFT code, r²SCAN single point, 3 runs: from 8 s (17 atoms, 49 k-points) to 29 s (85 atoms, 1 k-point) on 4 vCPUs, summing to 65 s.", "Our DFT code, HSE06 single point with band energies (17 atoms, 49 k-points, bands at 2 k-points): 71 s on 16 vCPUs (AMD EPYC).", "Our DFT code, r²SCAN single point with band energies (17 atoms, 81 k-points, bands at 4 k-points): 13 s on 4 vCPUs (AMD EPYC).", "Our DFT code, r²SCAN DFPT Γ-point phonons, permittivity and Born charges with their ground state (17 atoms, 81 k-points, further k-points of its own for the field's response): 46 s on 16 vCPUs (AMD EPYC).", "pydefect, finite-size charge corrections, 6 runs: 2 to 3 s each on 4 vCPUs (AMD EPYC), summing to 14 s.", "Its runs, timed or not, include those on the perfect crystal, and any on an element, but not those behind its hull of competing phases."]}}